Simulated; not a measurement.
{"material": "amorphous Si₅₆Ca₃₅Al₉ oxynitride with 15% N", "family": "silicate glasses and oxynitrides", "design": {"base": "Si", "second": "Al", "second_percent": 9, "third": "Ca", "third_percent": 35, "fourth": null, "fourth_percent": 0, "nitrogen": 15}, "nominal_atomic_percent": {"Al": 3.61, "Ca": 14.04, "N": 8.98, "O": 50.9, "Si": 22.46}, "method": "The learned potential PET-MAD-S 1.6 cooled 6 melts of about 99 atoms (starting temperature 3700 to 4200 K) at 82 to 93 K/ps, with its pressure corrected to DFT's, to 45% of their starting temperature, and then to 300 K in a few ps. r²SCAN+rVV10 then relaxed each glass's atoms and volume at 0 K. Springs kept the hot anions from pairing. So fast a quench leaves more disorder than a real glass has, and the composition may really crystallise or unmix. VASP then calculated the cells in r²SCAN+rVV10 at one k-point, without spin. A cell counts as relaxed if no force is over 0.15 eV/Å. A learned potential proposes how the ions follow a strain or a field, and directions in which it slides are pinned. That can leave one cell's modulus a fifth too high. The moduli are Voigt's averages, an upper bound. Neighbours are counted within 1.32 times the cation's usual distance to its three nearest anions, and their means are over the cations. The mean bond length averages each kind of bond's median. The formation energy is from the elements' crystals and molecules, whose runs had their own cutoff and k-meshes, with no correction. The electrons' responses are plain r²SCAN's. The spectrum is of independent electrons on a finer mesh, with the empty bands raised by HSE06's shift. Tauc's line is fitted where α is 30,000 to 200,000 per cm, and no gap is given where it ends well below the cells' lowest transitions. The index is at 633 nm, from ε∞ in a finite field, with that spectrum's dispersion.", "check_against_measurements": {"summary": "Against measurements on dense films and bulk glasses of oxides and oxynitrides, this method's mean error, and its root-mean-square error in a change, were: density 1% low and 5% (45 cases); Young's modulus 18% low and 21% (29 cases); index 1% high and 3% (34 cases); dielectric constant κ 3% low and 37% (76 cases); Tauc gap 13% low and 23% (31 cases, and 1 with no value). Over amorphous materials of all sorts, they were 1% high and 2% for 50 bond lengths, and 1% high and 13% for 53 coordination numbers. No formation energy or thermal conductivity was compared.", "properties": {"density": {"bar": "met", "least_change_taken_as_resolved": "12%"}, "Young's modulus": {"bar": "missed, with an error in a change of 21% (23% among films), against a bar of 11% and 64% for predicting no change", "least_change_taken_as_resolved": "26%"}, "refractive index": {"bar": "missed, with an error in a change of 4.1% among films, against a bar of 3.5% and 19% for predicting no change", "least_change_taken_as_resolved": "7%"}, "dielectric constant κ": {"bar": "missed, with an error in a change of 37% (45% among films), against a bar of 15% and 90% for predicting no change", "least_change_taken_as_resolved": "45%"}, "Tauc gap": {"bar": "missed, with an error in a change of 23%, against a bar of 9% and 39% for predicting no change", "least_change_taken_as_resolved": "26%"}, "mean bond length": {"bar": "missed, with an error in a change of 2.7% among films, against a bar of 2% and 22% for predicting no change", "least_change_taken_as_resolved": "4%"}, "mean coordination number": {"bar": "missed, with an error in a change of 13% (15% among films), against a bar of 10% and 69% for predicting no change", "least_change_taken_as_resolved": "17%"}}}, "density_g_per_cm3": {"mean": 2.789, "standard_error": 0.009, "cells": 6}, "youngs_modulus_gpa": {"mean": 88.036, "standard_error": 3.494, "cells": 6}, "refractive_index": {"mean": 1.682, "standard_error": 0.004, "cells": 4}, "static_dielectric_constant": {"mean": 8.83, "standard_error": 0.24, "cells": 4}, "tauc_gap_ev": {"mean": 5.447, "standard_error": 0.107, "cells": 4}, "mean_coordination": {"mean": 4.732, "standard_error": 0.027, "cells": 6}, "mean_bond_length_angstrom": {"mean": 2.007, "standard_error": 0.008, "cells": 6}, "formation_energy_ev_per_atom": {"mean": -2.865, "standard_error": 0.012, "cells": 6}, "reuss_lower_bound_on_youngs_modulus_gpa": 79.608, "neighbours": {"Al": {"N": {"number": 0.667, "median_distance_angstrom": 1.838}, "O": {"number": 3.381, "median_distance_angstrom": 1.77}}, "Ca": {"N": {"number": 0.821, "median_distance_angstrom": 2.539}, "O": {"number": 5.25, "median_distance_angstrom": 2.402}}, "N": {"Al": {"number": 0.264, "median_distance_angstrom": 1.838}, "Ca": {"number": 1.302, "median_distance_angstrom": 2.539}, "Si": {"number": 2.057, "median_distance_angstrom": 1.69}}, "O": {"Al": {"number": 0.234, "median_distance_angstrom": 1.77}, "Ca": {"number": 1.451, "median_distance_angstrom": 2.402}, "Si": {"number": 1.405, "median_distance_angstrom": 1.638}}, "Si": {"N": {"number": 0.813, "median_distance_angstrom": 1.69}, "O": {"number": 3.187, "median_distance_angstrom": 1.638}}}, "spectrum": {"note": "Near and below the gap it includes the defect states that so fast a quench leaves.", "photon_energy_ev": [4.4, 4.9, 5.4, 5.9, 6.4, 6.9, 7.4, 7.9, 8.4], "epsilon_2": [0.005, 0.015, 0.042, 0.124, 0.254, 0.47, 0.799, 1.248, 1.698]}, "notes_on_the_results": {"remarks": ["HSE06's highest filled and lowest empty levels at Γ, which may be a defect's, lie 4.06, 4.34, 4.72, 4.76 eV apart in the cells. It puts the six levels on each side of the gap 1.04 eV further apart, on average, than r²SCAN does.", "Tauc's line is fitted to the cells' mean r²SCAN spectrum of independent electrons, raised by that much, where α is 30,000 to 200,000 cm⁻¹. α first reaches 10,000 cm⁻¹ at 5.65 eV and 100,000 cm⁻¹ at 7.10 eV.", "The cells' own indices are 1.682, 1.680, 1.674, 1.692, and those cells' mean density is 2.792 g/cm³."]}, "run_times": ["melt and quench on the learned potential PET-MAD-S 1.6 (with VASP's single points, to correct its pressure), 6 runs (97 to 102 atoms): 7,084 to 9,636 s each on 4 vCPUs (AMD EPYC, Intel Xeon).", "r²SCAN+rVV10 relaxation in VASP, 6 runs (97 to 102 atoms): 235 to 1,463 s each on 16 vCPUs (AMD EPYC, Intel Xeon).", "r²SCAN response to a field in VASP, 4 runs (97 to 102 atoms): 692 to 1,970 s each on 16 vCPUs (AMD EPYC, Intel Xeon).", "r²SCAN+rVV10 force constants in VASP, 4 runs (97 to 102 atoms): 475 to 826 s each on 16 vCPUs (AMD EPYC, Intel Xeon).", "r²SCAN+rVV10 elastic constants in VASP, 6 runs (97 to 102 atoms): 687 to 1,558 s each on 16 vCPUs (AMD EPYC, Intel Xeon).", "HSE06 levels in VASP, 4 runs (97 to 102 atoms): 173 to 264 s each on 16 vCPUs (AMD EPYC, Intel Xeon).", "r²SCAN optical spectrum in VASP, 4 runs (97 to 102 atoms): 609 to 924 s each on 16 vCPUs (AMD EPYC, Intel Xeon)."]}